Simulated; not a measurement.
{"film": "Ir", "face": "Ir(211)", "precursor": "Ir(cod)Cp", "co_reactants": ["HCOOH"], "abbreviations": {"cod": "1,5-cyclooctadiene, C8H12", "CpH": "cyclopentadiene, C5H6", "Cp": "cyclopentadienyl, C5H5"}, "about": "A calculated cycle of thermal atomic layer deposition (ALD), in growth on one face of the film itself, so it says nothing of nucleation on another material. Its values are calculated, and use a measurement only where they say so. The precursor and the process may never have been tried, and volatility wasn't calculated. * marks an adsorbed species, (g) a gas and (s) a solid. Formulas show which atoms are joined, and no multiple bonds.", "caveat": "In rev-vdW-DF2's tests of this slab with Cl, CO and an adatom, a finer k-mesh than the energies' moved an energy of adsorption by up to 0.008 eV (0.4%), a wider cell (where the site was the same) by 0.009 eV (0.5%), and more held layers by 0.02 eV (1.2%), where the percentages are of those energies' mean size.", "series": ["Thermal ALD on Ir(211) with HCOOH, in which the metal's precursor changes", "Thermal ALD on Ir(211) from Ir(cod)Cp, in which the co-reactant changes", "Thermal ALD from Ir(cod)Cp and HCOOH, in which the film or its face changes"], "conditions": "Ir(cod)Cp at 10 Pa for 2 s, then HCOOH at 100 Pa for 10 s, each followed by 5 s in vacuum.", "method": {"slab": "The slab was cut from the crystal at rev-vdW-DF2's lattice (a = 3.859 Å), and is 8.5 Å thick, with its lowest 50% of atoms held. It has (111) terraces three atoms wide, between (100) steps.", "dft": "Plane-wave PAW DFT in our DFT code. Each adsorbed fragment and each step was calculated alone on a slab about 11 to 14 Å wide. Learned potentials proposed poses and paths, and rev-vdW-DF2 gave the structures and the adsorbates' harmonic vibrations. r²SCAN+rVV10, optB88-vdW and RPBE are single points on those. optB88-vdW is close kin to rev-vdW-DF2, so their agreement shows little. RPBE has no dispersion, and can leave a molecule unbound on those structures, which acts as a false barrier to its landing, so its kinetics means little for bulky precursors.", "network": "The steps were listed by rule: the loss of each ligand, the scissions of small fragments, chosen transfers of H and of ligands, and the ways to volatile products. A step outside that list may be faster. A metal complex or silane that any of our cycles doses is taken only in the pose in which it lands, even where a step makes it on the face. Some have a form that is lower by 0.2 to about 2 eV, so such a step can be far too slow. A larger ligand breaks down only by the one or two routes that a rough search with the learned potential PET-MAD found easiest, and takes H in one order. That choice matters: for one Ru precursor, adding other cycles' carbon fragments cut the growth 7 to 600 times, and the precursor's own deposition thousands of times.", "rates": "Harmonic transition-state theory, on the adsorbates' own modes less a saddle's lowest, with those under 50 cm⁻¹ raised to that, and ideal gases with their full entropy. There's no tunnelling, and equivalent paths count once. Diffusion and a molecule's landing in its adsorbed state are assumed to have no barrier. An atom joins or leaves a solid, with no barrier, as a bare adatom. On a flat face a lone one usually lies well above the solid, so the last ligand may leave more easily at a real step or island. A metal atom can also do so with one of the face's O, as at a kink, and in a further run with one halogen. Either can give etching, which may or may not be real. Where DFT's layers of a compound film's own elements, or of Al or Zn, gather into islands, atoms also pass straight between those and the solids, which can speed etching as well as growth, though a step's values are a lone adatom's. Other atoms first have to leave theirs.", "simulation": "Our own mean-field rate equations, with 15 sites a nm² and nothing fitted to measurements, ran from the clean face for up to 100 cycles. Residues can go on building up for thousands, so even a growth that isn't marked as still changing may later fall, or stop. By-products never return, one with a metal, Si or B but no C or H leaves no faster than its vapour pressure in that functional allows (where it isn't also a reactant, and the calculated solids and 100 Pa of O2 can make it up; RPBE's is often many powers of ten above the others', and can give false etching), and the face keeps its structure. In a cycle, residues stay on top and block the face, and a solid that their chemical potentials favour is only noted. The precursor was also run by itself, on the steps that all its cycles on this face share, and once more with its metal's carbides, nitrides, oxides and phosphides free to grow and one atomic layer of the film within reach. Any carbon of its own can also become graphite, with no barrier, in a third such run, and in no other. In those three its own O, and its N except on a nitride, are crowded as its other fragments are. No other solid has a surface of its own, so the model can miss the growth of an oxide that ends a real window. The cycles ended sooner only where they repeated exactly, or were very slow to integrate. Any others are marked as still changing if their deposit varied by over 5% plus 0.005 atoms a nm² in the last 30, unless they swing. A swing's mean can depend on the time steps. Bare foreign adatoms that are under 1e-20 a site name no solid, unless the face also holds islands of them, or bare carbon chains.", "crowding": "A fragment's binding weakens as in DFT's layers of it, or of one with the same two or more atoms other than H, and steeply beyond the densest, which a small cell can make too sharp for a large ligand. Any other, and NH3, is raised by the layer's spreading pressure times its van der Waals footprint, and if it's volatile by at most its binding. Any attraction in DFT's layers is left out, unless single atoms gather into islands. A gas with a calculated vapour pressure counts as volatile above 1e-4 Pa, a sharp switch that can itself start or stop the growth. Only this cycle's own layers lend their curves, so another cycle on this face may crowd the same fragment differently. A molecule that may lie on top of the layer takes almost no room, so one that evaporates slowly can pile up past a layer. A metal complex's saddle is raised as its reactants are, and any other by the mean of its two sides. There are no hydrogen bonds between unlike species, so NH3 and H2O are hindered too much. In 5678 of our rev-vdW-DF2 calculations of a fragment or a saddle in a layer of another, made after this rule was chosen, the mean rise was 0.52 eV, and 0.80 eV by this rule, whose mean error was 0.50 eV (77% of the rises' mean size). 40% of those layers were of O, CO, Cl or F, and 75% on pure metals. A full layer can jam, since a step's products need their whole size in it, which can give a false lack of growth. Growth can be very sensitive to those sizes: making one residue 7% smaller cut one cycle's a hundredfold, and giving fragments that differ only in H their own sizes, in place of one, moved some onsets by over 200 K, in several functionals alike. The model also assumes that H crowds only H, that bare metal atoms crowd only each other, that a co-reactant's own O, N, halogen, Si, B, Al or Zn species crowd only each other (but for O beside a halide or oxide precursor), and that all the rest crowd each other. In DFT's layers those groups do crowd each other. The assumption stands in for a real layer's defects and for reactions on top of it, so the groups' amounts can add up to more than a real face holds. One further run has a single group. Where a layer was calculated in two cells, and its lone fragment binds more strongly in the wider one than in the narrower, that gain is left out, as is any smaller repulsion."}, "checks_against_measurements": ["This model missed our pass mark against published processes (70% of each outcome right, and temperatures within 50 K, better than guessing their median and 75% in order). So did an earlier version, whose cases guided its changes. It ran at its own doses, on flat faces, and is fitted to no case, but wasn't built blind to any. Growth counted, self-limited or not, at any temperature that the paper tried, unless one foreign solid stayed favoured. The figures are rev-vdW-DF2's. Its new cases are too few for a pass. Of 6 processes that grew the metal, it grew it in 3, but all of those are just old cases with one more dose. In 6 that grew an oxide or a nitride, it grew no metal, but nothing else either. For 7 precursors, its temperatures of decomposition were a mean 219 K from the published ones (42% of the absolute temperature; +162 K with its sign), or 120 K (23%; +40 K) if their carbon can become graphite, against 85 K for guessing their median. Many of the published ones are only upper bounds, and one is disputed. On the old cases, which are no test of the changes, it grew the metal in 19 of the 24 that did (RPBE in 4, and rev-vdW-DF2 in 2 if every adsorbate crowds every other), and wrongly in 3 of the 11 that didn't. It was off by 78 K (16%; +58 K) in 18 lowest reported temperatures of growth, against 47 K for guessing, and by 267 K (50%; +255 K) in 8 of decomposition, or 126 K (24%; +37 K) with graphite, against 86 K. Temperatures outside 50 to 650 °C count as those ends, and without graphite 9 of the 15 precursors didn't decompose below 650 °C. Most of the processes that grew the metal burn the ligands of Ru, Rh or Ir, and none confirms the model's growth from a chloride, or of a silicide or an aluminide.", "Against the tabulated enthalpies of 26 whole reactions of 12 precursors (halides, carbonyls and RuO₄), for each molecule of precursor, the mean absolute error was 1.57 eV (47% of the mean size) in rev-vdW-DF2, 1.59 (47%) in r²SCAN+rVV10, 1.94 (57%) in optB88-vdW and 1.76 (52%) in RPBE. Every one was too far uphill in every method, so the methods' spread doesn't show this error. VASP repeated three of them in all but RPBE, and was a further 0.05 to 0.36 eV uphill (2% to 13% of the error). In rev-vdW-DF2, 93 differences between them of over 0.3 eV (5.1 on average) were 15% off, and 95% had the right sign. So rev-vdW-DF2 missed our pass mark (0.5 eV and 15%). For 3 that burn two precursors' ligands, the mean absolute error was 5.53 eV (8.9% of the mean size) in rev-vdW-DF2, 4.46 (7.1%) in r²SCAN+rVV10, 5.67 (9.1%) in optB88-vdW and 4.88 (7.8%) in RPBE. So rev-vdW-DF2 missed our pass mark (the same).", "Against 15 barriers of small molecules on Ru, Rh, Ir and NiAl, derived from measurements (three are those of functionals that match molecular beams, one of them RPBE), the mean absolute error was 0.41 eV (46% of the mean size) in rev-vdW-DF2, 0.50 (55%) in r²SCAN+rVV10, 0.35 (39%) in optB88-vdW and 0.16 (18%) in RPBE. On average rev-vdW-DF2 put the 7 from the gas 0.56 eV (77%) too low, the 5 splittings on the surface 0.29 eV (31%) too low and the 3 recombinations 0.28 eV (22%) too high. In rev-vdW-DF2, 29 differences between them of over 0.2 eV (0.87 on average) were 58% off, and 86% had the right sign. So rev-vdW-DF2 missed our pass mark (0.2 eV and 25%, with differences under 50% off and 85% right in sign). RPBE met it. Trends between faces are barely tested. No measured case had a halogen, a precursor or a large ligand, or was on Mo or a silicide.", "Against 9 binding energies of H, O and small molecules on Ru, Rh and Ir, derived from measurements, the mean absolute error was 0.33 eV (29% of the mean size) in rev-vdW-DF2, 0.49 (43%) in r²SCAN+rVV10, 0.33 (29%) in optB88-vdW and 0.29 (25%) in RPBE. In rev-vdW-DF2, all of them were too strong. RPBE's error is mostly that of NH₃ and two alkanes, which it binds too weakly or not at all. In rev-vdW-DF2, 7 differences between them of over 0.2 eV (0.61 on average) were 25% off, and 100% had the right sign. So rev-vdW-DF2 missed our pass mark (0.2 eV and 25%, with differences under 50% off and 85% right in sign). Trends between faces are barely tested. No measured case had a halogen, a precursor or a large ligand, or was on Mo or a compound."], "this_network": {"fragments": 88, "steps": {"with a saddle": 119, "with no saddle on their lowest proposed path": 4, "with an estimated top": 1}, "layers": 14}, "how_steps_are_given": "Each functional's list is the reaction energy and the barrier (electronic, in eV), and log10 of the rate constant per second at 200, 300 and 400 °C. All are for the bare face, and count from reactants that lie apart, so crowding changes them. A rate is the constant times each reactant's coverage, and a landing's is for one site at its dose's pressure. The bonds and the prefactor are rev-vdW-DF2's, and the prefactor goes with the electronic barrier at 300 °C. The lists of fastest steps rank only scissions, chosen transfers and desorption, and not additions or most other reverse steps, which may be faster.", "cycle": {"simulation": "rev-vdW-DF2's at 400 °C", "outcome": "self-limited growth, with solid C favoured", "its mean cycle's balance for each Ir atom, to two figures, without traces but with side reactions, which an endless supply of gas can make huge": "Ir(cod)Cp(g) + 22000 HCOOH(g) → Ir(s) + 0.15 CpH(g) + 13000 CO2(g) + 9200 CO(g) + 13000 H2(g) + 9200 H2O(g)", "route": "One closed route along that cycle's net flows, for one unit of Ir. Others run beside it, so its net reaction needn't be the balance.", "net": {"reaction": "Ir(cod)Cp(g) + 26 HCOOH(g) → Ir(s) + 39 CO(g) + 43/2 H2(g) + 13 H2O(g)", "electronic energy, and free energy at 200, 300 and 400 °C with each gas at 1 bar, in eV": {"rev-vdW-DF2": [41.82, 3.5, -3.12, -9.75], "r²SCAN+rVV10": [45.11, 6.79, 0.17, -6.46], "optB88-vdW": [38.76, 0.44, -6.18, -12.81], "RPBE": [34.3, -4.03, -10.64, -17.27]}, "agreement": "The functionals disagree on the sign at 300 °C, where they differ by up to 10.81 eV, or 215% of its mean size.", "by_other_methods": {"about": "Enthalpy at 298 K, partly from measurement. The gases and the solid's free atoms are in each method, in Gaussians, with rev-vdW-DF2's vibrations. The atoms condense by their elements' measured enthalpies of sublimation (CRC Handbook, 2000), and a compound forms from its elements in rev-vdW-DF2. It has no spin–orbit coupling, whose lowering of a heavy atom would put deposition further downhill. No rate or simulation uses it. Against the tabulated enthalpies of 12 reductions of gaseous halides and oxides by H₂, the mean absolute error was 0.46 eV (20% of the mean size) in ωB97M-V, 0.55 (23%) in ωB97M(2) and 0.35 (15%) in CCSD(T). So ωB97M-V missed our pass mark (0.5 eV and 15%). On the 26 reactions by which the slabs' methods were checked, the mean absolute error was 0.72 eV (21% of the mean size) in ωB97M-V, 0.85 (25%) in ωB97M(2) and 0.32 (9.4%) in CCSD(T). On the 3 that burn ligands, the mean absolute error was 1.68 eV (2.7% of the mean size) in ωB97M-V, 1.68 (2.7%) in ωB97M(2) and 0.32 (2.1%) in CCSD(T) (on the 1 that gave a value). No scored case had Rh or Ir.", "enthalpy_at_25_°C_eV": {"CCSD(T)": 21.48, "ωB97M-V": 24.62, "ωB97M(2)": 24.03}}}, "doses": [{"dose": "Ir(cod)Cp", "sum": "Ir(cod)Cp(g) → Ir(s) + 1/2 CHCCCHCHC* + 5/2 CCHCHC* + 21/4 H2(g)", "steps": [{"step": "Ir(cod)Cp(g) → Ir(cod)(Cp)*", "rev-vdW-DF2": [-4.24, 0.0, 3.6, 3.6, 3.5], "r²SCAN+rVV10": [-4.94, 0.0, 3.6, 3.6, 3.5], "optB88-vdW": [-4.05, 0.0, 3.6, 3.6, 3.5], "RPBE": [-0.86, 0.0, 3.6, 3.6, 3.2]}, {"step": "Ir(cod)(Cp)* → Ir(cod)* + (Cp)*", "note": "Its lowest proposed path had no saddle. Any further barrier is the height of a pose on that path over the lowest one.", "rev-vdW-DF2": [-1.65, 0.13, 12.9, 13.1, 13.1], "r²SCAN+rVV10": [-1.72, 0.16, 12.6, 12.9, 13.1], "optB88-vdW": [-1.71, 0.12, 13.0, 13.1, 13.1], "RPBE": [-2.41, 0.0, 13.0, 13.1, 13.1], "log10_prefactor": 14.2}, {"step": "Ir(cod)* → Ir(cyclo[CCH2CH2CHCHCH2CH2CH])* + H*", "rev-vdW-DF2": [-0.63, 0.16, 12.1, 12.2, 12.2], "r²SCAN+rVV10": [-0.75, 0.1, 12.8, 12.7, 12.7], "optB88-vdW": [-0.53, 0.28, 10.8, 11.1, 11.3], "RPBE": [-0.56, 0.25, 11.1, 11.4, 11.5], "bonds_at_the_saddle": "C–H 1.43 Å", "log10_prefactor": 13.6}, {"step": "Ir(cyclo[CCH2CH2CHCHCH2CH2CH])* → Ir* + cyclo[CCH2CH2CHCHCH2CH2CH]*", "rev-vdW-DF2": [0.36, 1.82, -4.9, -1.6, 0.7], "r²SCAN+rVV10": [0.26, 1.94, -6.2, -2.6, -0.2], "optB88-vdW": [0.42, 1.72, -3.8, -0.7, 1.5], "RPBE": [0.52, 1.71, -3.7, -0.6, 1.6], "bonds_at_the_saddle": "Ir–C 2.33 Å", "log10_prefactor": 14.5}, {"step": "cyclo[CCH2CH2CHCHCH2CH2CH]* → cyclo[CCH2CH2CCHCH2CH2CH]* + H*", "rev-vdW-DF2": [-0.38, 0.25, 11.1, 11.4, 11.6], "r²SCAN+rVV10": [-0.35, 0.33, 10.2, 10.7, 11.0], "optB88-vdW": [-0.34, 0.3, 10.6, 11.0, 11.3], "RPBE": [-0.25, 0.38, 9.7, 10.2, 10.6], "bonds_at_the_saddle": "C–H 1.55 Å", "log10_prefactor": 13.6}, {"step": "cyclo[CCH2CH2CCHCH2CH2CH]* → cyclo[CCCH2CH2CCHCH2CH2]* + H*", "rev-vdW-DF2": [-0.88, 0.03, 13.0, 13.1, 13.1], "r²SCAN+rVV10": [-1.05, 0.0, 13.0, 13.1, 13.1], "optB88-vdW": [-0.81, 0.1, 12.6, 12.7, 12.7], "RPBE": [-0.87, 0.04, 13.0, 13.1, 13.1], "bonds_at_the_saddle": "C–H 1.32 Å", "log10_prefactor": 13.3}, {"step": "cyclo[CCCH2CH2CCHCH2CH2]* → cyclo[CCCH2CH2CHCCH2CH]* + H*", "rev-vdW-DF2": [-0.27, 0.73, 6.5, 7.6, 8.5], "r²SCAN+rVV10": [-0.33, 0.73, 6.5, 7.7, 8.5], "optB88-vdW": [-0.19, 0.83, 5.4, 6.8, 7.7], "RPBE": [-0.15, 0.87, 5.1, 6.5, 7.5], "bonds_at_the_saddle": "C–H 1.57 Å", "log10_prefactor": 14.1}, {"step": "cyclo[CCCH2CH2CHCCH2CH]* → CCH2CH2CHCCH2CHC*", "rev-vdW-DF2": [-0.14, 0.92, 3.9, 5.6, 6.7], "r²SCAN+rVV10": [-0.28, 0.89, 4.2, 5.8, 6.9], "optB88-vdW": [-0.09, 0.93, 3.8, 5.4, 6.6], "RPBE": [-0.01, 0.87, 4.4, 6.0, 7.1], "bonds_at_the_saddle": "C–C 1.93 Å", "log10_prefactor": 13.6}, {"step": "CCH2CH2CHCCH2CHC* → CCH2CH2CCCH2CHC* + H*", "rev-vdW-DF2": [-0.63, 0.95, 4.4, 5.9, 7.0], "r²SCAN+rVV10": [-0.73, 0.95, 4.4, 5.9, 7.0], "optB88-vdW": [-0.57, 1.18, 2.0, 4.0, 5.3], "RPBE": [-0.8, 1.49, -1.3, 1.2, 2.9], "bonds_at_the_saddle": "C–H 1.43 Å", "log10_prefactor": 14.3}, {"step": "CCH2CH2CCCH2CHC* → CCH2CH2C* + CCH2CHC*", "rev-vdW-DF2": [-0.3, 1.37, -1.0, 1.4, 3.2], "r²SCAN+rVV10": [-0.43, 1.38, -1.2, 1.3, 3.0], "optB88-vdW": [-0.28, 1.46, -2.0, 0.6, 2.4], "RPBE": [0.0, 1.69, -4.4, -1.4, 0.7], "bonds_at_the_saddle": "C–C 1.83 Å", "log10_prefactor": 13.4}, {"step": "(Cp)* → cyclo[CCHCHCHCH]* + H*", "rev-vdW-DF2": [0.11, 1.16, 2.7, 4.6, 6.0], "r²SCAN+rVV10": [-0.1, 1.06, 3.8, 5.5, 6.7], "optB88-vdW": [0.25, 1.3, 1.2, 3.4, 4.9], "RPBE": [0.51, 1.56, -1.6, 1.1, 3.0], "bonds_at_the_saddle": "C–H 1.48 Å", "log10_prefactor": 14.8}, {"step": "cyclo[CCHCHCHCH]* → CHCHCHCHC*", "rev-vdW-DF2": [-0.24, 1.07, 1.9, 3.9, 5.2], "r²SCAN+rVV10": [-0.19, 1.06, 2.0, 4.0, 5.3], "optB88-vdW": [-0.29, 1.13, 1.3, 3.3, 4.8], "RPBE": [-0.46, 1.06, 2.0, 4.0, 5.3], "bonds_at_the_saddle": "C–C 2.01 Å", "log10_prefactor": 13.3}, {"step": "CHCHCHCHC* → CCHCHCHC* + H*", "rev-vdW-DF2": [-0.28, 0.38, 10.7, 11.3, 11.7], "r²SCAN+rVV10": [-0.33, 0.32, 11.4, 11.9, 12.2], "optB88-vdW": [-0.19, 0.41, 10.4, 11.0, 11.4], "RPBE": [-0.08, 0.38, 10.7, 11.3, 11.7], "bonds_at_the_saddle": "C–H 1.38 Å", "log10_prefactor": 14.6}, {"step": "CCHCHCHC* → CCHCHCC* + H*", "rev-vdW-DF2": [-0.01, 0.83, 5.9, 7.2, 8.1], "r²SCAN+rVV10": [-0.2, 0.75, 6.8, 7.9, 8.8], "optB88-vdW": [0.1, 0.96, 4.5, 6.0, 7.1], "RPBE": [-0.12, 0.91, 5.0, 6.5, 7.5], "bonds_at_the_saddle": "C–H 1.61 Å", "log10_prefactor": 14.5}, {"step": "CCHCHCC* → CCHCHC* + C*", "rev-vdW-DF2": [-0.04, 1.28, 0.4, 2.7, 4.4], "r²SCAN+rVV10": [-0.12, 1.35, -0.3, 2.1, 3.8], "optB88-vdW": [-0.05, 1.14, 1.9, 4.0, 5.4], "RPBE": [-0.05, 1.12, 2.1, 4.1, 5.5], "bonds_at_the_saddle": "C–C 2.39 Å", "log10_prefactor": 14.0}, {"step": "CCH2CH2C* → CCH2CHC* + H*", "rev-vdW-DF2": [-0.06, 0.94, 4.4, 6.0, 7.0], "r²SCAN+rVV10": [-0.15, 0.89, 4.9, 6.4, 7.4], "optB88-vdW": [0.01, 1.06, 3.1, 4.9, 6.1], "RPBE": [-0.04, 1.08, 2.9, 4.7, 6.0], "bonds_at_the_saddle": "C–H 1.42 Å", "log10_prefactor": 14.2}, {"step": "CCH2CHC* → CCHCHC* + H*", "times": "2", "rev-vdW-DF2": [-0.28, 0.95, 4.3, 5.8, 6.9], "r²SCAN+rVV10": [-0.36, 0.94, 4.4, 5.9, 7.0], "optB88-vdW": [-0.15, 1.11, 2.6, 4.4, 5.7], "RPBE": [-0.19, 1.2, 1.7, 3.6, 5.0], "bonds_at_the_saddle": "C–H 1.52 Å", "log10_prefactor": 14.2}, {"step": "C* + H* → CH*", "times": "1/2", "rev-vdW-DF2": [-0.05, 0.89, 3.9, 5.6, 6.7], "r²SCAN+rVV10": [0.08, 0.97, 3.1, 4.9, 6.1], "optB88-vdW": [-0.09, 0.9, 3.8, 5.5, 6.7], "RPBE": [-0.12, 0.87, 4.1, 5.7, 6.9], "bonds_at_the_saddle": "C–H 1.51 Å", "log10_prefactor": 13.4}, {"step": "CH* + C* → CHC*", "times": "1/2", "rev-vdW-DF2": [-0.23, 1.12, 1.4, 3.5, 4.9], "r²SCAN+rVV10": [-0.16, 1.18, 0.8, 3.0, 4.5], "optB88-vdW": [-0.19, 1.12, 1.4, 3.4, 4.9], "RPBE": [-0.15, 1.17, 0.9, 3.0, 4.5], "bonds_at_the_saddle": "C–C 2.28 Å", "log10_prefactor": 13.3}, {"step": "CCHCHC* + CHC* → CHCCCHCHC*", "times": "1/2", "rev-vdW-DF2": [0.47, 1.54, -3.1, -0.3, 1.8], "r²SCAN+rVV10": [0.6, 1.69, -4.8, -1.6, 0.6], "optB88-vdW": [0.3, 1.46, -2.3, 0.4, 2.4], "RPBE": [0.37, 1.6, -3.8, -0.8, 1.3], "bonds_at_the_saddle": "C–C 1.76 Å", "log10_prefactor": 13.3}, {"step": "2 H* → H2*, with no saddle by assumption", "times": "21/4", "note": "Many starts of H2* fell apart as they relaxed on the learned potential PET-MAD, so the simulation lets it split and rejoin with no saddle, beside any path that has one. DFT didn't test that.", "reaction_energy_eV": {"rev-vdW-DF2": 1.48, "r²SCAN+rVV10": 1.76, "optB88-vdW": 1.35, "RPBE": 1.31}}, {"step": "H2* → H2(g)", "times": "21/4", "rev-vdW-DF2": [0.06, 0.06, 11.6, 11.6, 11.5], "r²SCAN+rVV10": [0.07, 0.07, 11.5, 11.5, 11.4], "optB88-vdW": [0.07, 0.07, 11.4, 11.4, 11.4], "RPBE": [-0.02, 0.0, 12.4, 12.2, 12.1], "log10_prefactor": 12.1}, {"step": "Ir* → Ir(s)", "reaction_energy_eV": {"rev-vdW-DF2": -0.52, "r²SCAN+rVV10": -0.51, "optB88-vdW": -0.49, "RPBE": -0.47}}]}, {"dose": "HCOOH", "sum": "1/2 CHCCCHCHC* + 5/2 CCHCHC* + 26 HCOOH(g) → 39 CO(g) + 65/4 H2(g) + 13 H2O(g)", "steps": [{"step": "CHCCCHCHC* → CCHCHC* + CHC*", "times": "1/2", "rev-vdW-DF2": [-0.47, 1.07, 2.2, 4.1, 5.5], "r²SCAN+rVV10": [-0.6, 1.09, 1.9, 3.9, 5.3], "optB88-vdW": [-0.3, 1.15, 1.3, 3.3, 4.8], "RPBE": [-0.37, 1.23, 0.4, 2.6, 4.2], "bonds_at_the_saddle": "C–C 1.76 Å", "log10_prefactor": 13.5}, {"step": "CCHCHC* → CHCHC* + C*", "times": "3", "rev-vdW-DF2": [-0.35, 1.17, 1.0, 3.1, 4.6], "r²SCAN+rVV10": [-0.51, 1.11, 1.6, 3.6, 5.0], "optB88-vdW": [-0.35, 1.21, 0.6, 2.8, 4.3], "RPBE": [-0.3, 1.25, 0.2, 2.4, 4.0], "bonds_at_the_saddle": "C–C 1.73 Å", "log10_prefactor": 13.4}, {"step": "HCOOH(g) → HCOOH*", "times": "26", "rev-vdW-DF2": [-1.11, 0.0, 5.1, 5.0, 5.0], "r²SCAN+rVV10": [-1.35, 0.0, 5.1, 5.0, 5.0], "optB88-vdW": [-1.12, 0.0, 5.1, 5.0, 5.0], "RPBE": [-0.47, 0.0, 5.1, 5.0, 4.9]}, {"step": "CHCHC* → CHC* + CH*", "times": "3", "rev-vdW-DF2": [-0.16, 1.4, -1.1, 1.4, 3.2], "r²SCAN+rVV10": [-0.22, 1.37, -0.8, 1.6, 3.4], "optB88-vdW": [-0.1, 1.43, -1.5, 1.1, 2.9], "RPBE": [-0.15, 1.45, -1.6, 1.0, 2.8], "bonds_at_the_saddle": "C–C 2.07 Å", "log10_prefactor": 13.7}, {"step": "HCOOH* → COOH* + H*", "times": "26", "rev-vdW-DF2": [-1.01, 0.1, 11.7, 11.8, 11.9], "r²SCAN+rVV10": [-1.17, 0.06, 12.1, 12.1, 12.2], "optB88-vdW": [-0.94, 0.16, 11.1, 11.3, 11.5], "RPBE": [-0.99, 0.21, 10.6, 10.9, 11.1], "bonds_at_the_saddle": "C–H 1.16 Å", "log10_prefactor": 12.7}, {"step": "COOH* → CO* + OH*", "times": "26", "rev-vdW-DF2": [-1.0, 0.43, 9.3, 10.0, 10.6], "r²SCAN+rVV10": [-1.12, 0.46, 8.9, 9.7, 10.3], "optB88-vdW": [-1.03, 0.4, 9.6, 10.3, 10.8], "RPBE": [-1.04, 0.41, 9.5, 10.2, 10.7], "bonds_at_the_saddle": "C–O 1.62 Å", "log10_prefactor": 13.8}, {"step": "CHC* → CH* + C*", "times": "7/2", "rev-vdW-DF2": [0.23, 1.35, -0.8, 1.7, 3.4], "r²SCAN+rVV10": [0.16, 1.33, -0.7, 1.8, 3.5], "optB88-vdW": [0.19, 1.31, -0.4, 1.9, 3.6], "RPBE": [0.15, 1.32, -0.5, 1.9, 3.6], "bonds_at_the_saddle": "C–C 2.28 Å", "log10_prefactor": 13.5}, {"step": "CH* → C* + H*", "times": "13/2", "rev-vdW-DF2": [0.05, 0.94, 4.4, 6.0, 7.1], "r²SCAN+rVV10": [-0.08, 0.89, 4.9, 6.4, 7.4], "optB88-vdW": [0.09, 0.99, 3.9, 5.5, 6.7], "RPBE": [0.12, 0.99, 3.9, 5.5, 6.7], "bonds_at_the_saddle": "C–H 1.51 Å", "log10_prefactor": 14.2}, {"step": "2 OH* → H2O* + O*", "times": "13", "rev-vdW-DF2": [0.44, 0.77, 5.8, 7.1, 7.9], "r²SCAN+rVV10": [0.52, 0.92, 4.2, 5.7, 6.8], "optB88-vdW": [0.45, 0.79, 5.6, 6.9, 7.8], "RPBE": [0.38, 0.66, 7.0, 8.0, 8.7], "bonds_at_the_saddle": "O–H 1.16 Å, H–O 1.27 Å", "log10_prefactor": 13.8}, {"step": "H2O* → H2O(g)", "times": "13", "rev-vdW-DF2": [0.72, 0.72, 7.8, 9.0, 9.7], "r²SCAN+rVV10": [0.9, 0.9, 5.9, 7.4, 8.4], "optB88-vdW": [0.71, 0.71, 8.0, 9.1, 9.8], "RPBE": [0.29, 0.29, 12.4, 12.8, 13.0], "log10_prefactor": 15.3}, {"step": "C* + O* → CO*", "times": "13", "rev-vdW-DF2": [-0.77, 1.3, -0.9, 1.5, 3.2], "r²SCAN+rVV10": [-0.7, 1.4, -1.9, 0.7, 2.5], "optB88-vdW": [-0.83, 1.34, -1.3, 1.1, 2.9], "RPBE": [-1.08, 1.45, -2.5, 0.2, 2.1], "bonds_at_the_saddle": "C–O 1.97 Å", "log10_prefactor": 13.0}, {"step": "CO* → CO(g)", "times": "39", "rev-vdW-DF2": [2.45, 2.45, -9.7, -5.3, -2.3], "r²SCAN+rVV10": [2.71, 2.71, -12.5, -7.6, -4.2], "optB88-vdW": [2.4, 2.4, -9.1, -4.8, -1.9], "RPBE": [2.14, 2.14, -6.4, -2.6, 0.1], "log10_prefactor": 16.2}, {"step": "2 H* → H2*, with no saddle by assumption", "times": "65/4", "values": "as above"}, {"step": "H2* → H2(g)", "times": "65/4", "values": "as above"}]}]}, "competing_reactions": {"fastest_steps_of_each_reactant_and_ligand": {"Ir(cod)(Cp)*": [{"step": "Ir(cod)(Cp)* → Ir(cod)* + (Cp)*", "values": "as above"}, {"step": "Ir(cod)(Cp)* → Ir(cyclo[CCH2CH2CHCHCH2CH2CH])(Cp)* + H*", "rev-vdW-DF2": [-1.72, 0.23, 11.8, 12.1, 12.3], "r²SCAN+rVV10": [-1.97, 0.24, 11.8, 12.0, 12.2], "optB88-vdW": [-1.66, 0.28, 11.3, 11.7, 11.9], "RPBE": [-1.98, 0.0, 13.0, 13.1, 13.1], "bonds_at_the_saddle": "C–H 1.40 Å", "log10_prefactor": 14.1}, {"step": "Ir(cod)(Cp)* → Ir(Cp)* + cod*", "note": "Its top is the highest of several saddles.", "rev-vdW-DF2": [-1.47, 0.48, 8.7, 9.4, 9.9], "r²SCAN+rVV10": [-1.56, 0.44, 9.1, 9.8, 10.2], "optB88-vdW": [-1.54, 0.54, 8.1, 8.9, 9.5], "RPBE": [-2.21, 0.25, 11.2, 11.5, 11.7], "bonds_at_the_saddle": "Ir–C 3.26 Å", "log10_prefactor": 13.6}, {"step": "Ir(cod)(Cp)* → Ir(cod)Cp(g)", "rev-vdW-DF2": [4.24, 4.24, -25.4, -17.4, -11.9], "r²SCAN+rVV10": [4.94, 4.94, -32.8, -23.6, -17.1], "optB88-vdW": [4.05, 4.05, -23.3, -15.7, -10.5], "RPBE": [0.86, 0.86, 10.7, 12.3, 13.1], "log10_prefactor": 19.9}], "HCOOH*": [{"step": "HCOOH* → COOH* + H*", "values": "as above"}, {"step": "HCOOH* → HCOO* + H*", "rev-vdW-DF2": [-1.2, 0.24, 11.6, 11.8, 11.9], "r²SCAN+rVV10": [-1.36, 0.28, 11.2, 11.4, 11.7], "optB88-vdW": [-1.18, 0.24, 11.6, 11.8, 12.0], "RPBE": [-1.13, 0.2, 12.0, 12.1, 12.2], "bonds_at_the_saddle": "O–H 1.57 Å", "log10_prefactor": 13.9}, {"step": "HCOOH* → HCO* + OH*", "rev-vdW-DF2": [-0.89, 0.48, 7.0, 7.8, 8.4], "r²SCAN+rVV10": [-1.03, 0.46, 7.2, 8.0, 8.5], "optB88-vdW": [-0.88, 0.47, 7.0, 7.8, 8.4], "RPBE": [-0.78, 0.7, 4.6, 5.9, 6.8], "bonds_at_the_saddle": "C–O 1.90 Å", "log10_prefactor": 12.0}, {"step": "HCOOH* → HCOOH(g)", "rev-vdW-DF2": [1.11, 1.11, 5.1, 7.1, 8.4], "r²SCAN+rVV10": [1.35, 1.35, 2.7, 5.0, 6.7], "optB88-vdW": [1.12, 1.12, 5.0, 7.0, 8.3], "RPBE": [0.47, 0.47, 12.0, 12.7, 13.1], "log10_prefactor": 16.9}], "cod*": [{"step": "cod* → cyclo[CCH2CH2CHCHCH2CH2CH]* + H*", "rev-vdW-DF2": [-0.42, 0.41, 9.7, 10.2, 10.5], "r²SCAN+rVV10": [-0.59, 0.38, 10.0, 10.5, 10.8], "optB88-vdW": [-0.26, 0.58, 7.8, 8.7, 9.2], "RPBE": [-0.3, 0.65, 7.2, 8.1, 8.8], "bonds_at_the_saddle": "C–H 1.49 Å", "log10_prefactor": 13.8}, {"step": "cod* → cod(g)", "rev-vdW-DF2": [3.26, 3.26, -15.5, -9.5, -5.4], "r²SCAN+rVV10": [3.78, 3.78, -21.0, -14.1, -9.3], "optB88-vdW": [3.17, 3.17, -14.5, -8.7, -4.7], "RPBE": [1.5, 1.5, 3.3, 5.9, 7.8], "log10_prefactor": 19.1}], "(Cp)*": [{"step": "(Cp)* → cyclo[CCHCHCHCH]* + H*", "values": "as above"}]}, "the_precursor_alone": {"about": "One dose and purge of the precursor on the clean face at 400 °C, in rev-vdW-DF2's simulation.", "gases_given_off_less_taken_up_per_nm2": {"H2(g)": 7.4, "Ir(cod)Cp(g)": -1.6, "CpH(g)": 0.18}, "left_on_each_nm2": {"CHCHC*": 2.4, "CHCCCHCHC*": 1.7, "CCHCHCC*": 0.24, "CCHCHC*": 0.16}, "one_of_its_routes": "Ir(cod)Cp(g) → Ir(s) + 4/3 CHCCCHCHC* + 5/3 CHCHC* + 29/6 H2(g)", "steps": [{"step": "Ir(cod)Cp(g) → Ir(cod)(Cp)*", "values": "as above"}, {"step": "Ir(cod)(Cp)* → Ir(cod)* + (Cp)*", "values": "as above"}, {"step": "Ir(cod)* → Ir(cyclo[CCH2CH2CHCHCH2CH2CH])* + H*", "values": "as above"}, {"step": "Ir(cyclo[CCH2CH2CHCHCH2CH2CH])* → Ir* + cyclo[CCH2CH2CHCHCH2CH2CH]*", "values": "as above"}, {"step": "cyclo[CCH2CH2CHCHCH2CH2CH]* → cyclo[CCH2CH2CCHCH2CH2CH]* + H*", "values": "as above"}, {"step": "cyclo[CCH2CH2CCHCH2CH2CH]* → cyclo[CCCH2CH2CCHCH2CH2]* + H*", "values": "as above"}, {"step": "cyclo[CCCH2CH2CCHCH2CH2]* → cyclo[CCCH2CH2CHCCH2CH]* + H*", "values": "as above"}, {"step": "cyclo[CCCH2CH2CHCCH2CH]* → CCH2CH2CHCCH2CHC*", "values": "as above"}, {"step": "CCH2CH2CHCCH2CHC* → CCH2CH2CCCH2CHC* + H*", "values": "as above"}, {"step": "CCH2CH2CCCH2CHC* → CCH2CH2C* + CCH2CHC*", "values": "as above"}, {"step": "(Cp)* → cyclo[CCHCHCHCH]* + H*", "values": "as above"}, {"step": "cyclo[CCHCHCHCH]* → CHCHCHCHC*", "values": "as above"}, {"step": "CHCHCHCHC* → CCHCHCHC* + H*", "values": "as above"}, {"step": "CCHCHCHC* → CCHCHCC* + H*", "values": "as above"}, {"step": "CCHCHCC* → CCHCHC* + C*", "values": "as above"}, {"step": "CCH2CH2C* → CCH2CHC* + H*", "values": "as above"}, {"step": "CCH2CHC* → CCHCHC* + H*", "times": "2", "values": "as above"}, {"step": "CCHCHC* → CHCHC* + C*", "times": "5/3", "values": "as above"}, {"step": "C* + H* → CH*", "times": "4/3", "values": "as above"}, {"step": "CH* + C* → CHC*", "times": "4/3", "values": "as above"}, {"step": "CCHCHC* + CHC* → CHCCCHCHC*", "times": "4/3", "values": "as above"}, {"step": "2 H* → H2*, with no saddle by assumption", "times": "29/6", "values": "as above"}, {"step": "H2* → H2(g)", "times": "29/6", "values": "as above"}, {"step": "Ir* → Ir(s)", "values": "as above"}]}, "by_thermodynamics": {"about": "Each reactant's most favourable overall reaction by itself or with the film, whatever its rate, among the calculated solids and this network's gases, by rev-vdW-DF2's free energy at 300 °C.", "Ir(cod)Cp": {"reaction": "Ir(cod)Cp(g) → Ir(s) + 35/4 C(s) + 17/4 CH4(g)", "electronic energy, and free energy at 200, 300 and 400 °C with each gas at 1 bar, in eV": {"rev-vdW-DF2": [-5.72, -8.02, -8.45, -8.87], "r²SCAN+rVV10": [-5.9, -8.21, -8.64, -9.05], "optB88-vdW": [-5.9, -8.2, -8.63, -9.05], "RPBE": [-4.98, -7.28, -7.71, -8.12]}, "agreement": "The functionals agree on the sign at 300 °C, where they differ by up to 0.93 eV, or 11% of its mean size."}, "HCOOH": {"reaction": "HCOOH(g) → 3/4 CO2(g) + 1/4 CH4(g) + 1/2 H2O(g)", "electronic energy, and free energy at 200, 300 and 400 °C with each gas at 1 bar, in eV": {"rev-vdW-DF2": [-0.48, -0.78, -0.84, -0.9], "r²SCAN+rVV10": [-0.51, -0.81, -0.87, -0.93], "optB88-vdW": [-0.5, -0.8, -0.86, -0.92], "RPBE": [-0.62, -0.92, -0.98, -1.04]}, "agreement": "The functionals agree on the sign at 300 °C, where they differ by up to 0.14 eV, or 16% of its mean size."}}, "decomposition_in_the_gas": {"method": "Single points in Gaussian bases in our DFT code, on PBE0-D3(BJ) structures, for the single steps that a search with the learned potential OrbMol-v2 found likeliest. Saddles have transition-state theory's rates, and bonds that break without one a ceiling, from rejoining at every collision. The rates are for 10 Pa of the vapour in 100 Pa of N2, and are forward ones alone, so less is lost where the products rejoin. Surfaces, chains and routes of several steps aren't counted, and can be far faster. Against 5 measured rates of silanes' and aluminium alkyls' eliminations at high pressure, the rates were off by a mean factor of 18.1 in ωB97M-V, 19.8 in PBE0-D3(BJ) and 86.0 in r²SCAN-D4. As free-energy barriers, in ωB97M-V, 8 differences between them of over 0.2 eV (0.68 on average) were 29% off, and 100% had the right sign. So ωB97M-V missed our pass mark (tenfold, with differences under 50% off and 85% right in sign). No transition metal's rate was checked, nor the slowing at low pressure. These rates aren't in the simulation.", "Ir(cod)Cp": {"fastest_at_400_°C": "Ir(cod)Cp → Ir(cyclo[CH2CH2CHCHCH2CHCHCH])Cp + H", "doubts": ["A cyclic diene can pass its hydrogens to the metal and on to another ligand, or lose them as H2, in several steps, which the total lacks."], "log10 of a ceiling on the calculated channels' forward rate per second at 200, 300 and 400 °C": {"ωB97M-V": [-25.0, -17.6, -12.3], "PBE0-D3(BJ)": [-23.2, -16.1, -11.0], "r²SCAN-D4": [-22.3, -15.3, -10.4], "ωB97M(2)": [-25.1, -17.7, -12.4]}}, "HCOOH": {"fastest_at_400_°C": "HCOOH → H2O + CO", "log10 of the calculated channels' forward rate per second at 200, 300 and 400 °C": {"ωB97M-V": [-18.4, -13.1, -9.4], "PBE0-D3(BJ)": [-18.0, -12.8, -9.1], "r²SCAN-D4": [-16.7, -11.7, -8.2], "ωB97M(2)": [-18.3, -13.0, -9.3], "CCSD(T)": [-18.4, -13.1, -9.3]}}}}, "simulated_growth": {"about": "Simulated every 25 °C. Growth is the metal's atoms a nm² in the last cycle, and counts from 0.15. It's unlimited, as in chemical vapour deposition, if it's over 30 or if a dose of the precursor by itself still deposits over a quarter as much after 200 to 1,900 s of it, on the shared steps, which lack any traps or routes that this cycle's add. That deposit may then still be changing, by tenfold or more. What one reactant deposits otherwise is named at about that share, and etching is a net loss of the metal. Such rates assume an endless supply of gas. Self-limited growth needn't be saturated, since the cycle may clear the residues that stop a reactant by itself. A window is where growth is self-limited, the metal's share of the deposit is within 9 at.% of the film's, the precursor doesn't go on depositing with its residues, and no foreign solid is named. One is named only if it's favoured at the end of every dose (in unlimited growth, of the precursor's), among the elements and the incomplete set of compounds, nearly all binary, that were calculated. The face also has to hold over one atom a nm² of each of its foreign elements, even if only in whole ligands, so a solid may be favoured within a window too. Of several, the one that gains most for each of its atoms is named, though another may be more stable. Where the cycles swing, and no solid passes that test in all of them, one that passes it in over half of them is named. Wherever growth passed those tests as self-limited, up to five cycles were also run with the precursor's dose 100 times as long, and likewise with that of any co-reactant with Al or Zn. The precursor's part of a deposit is its metal, and that co-reactant's is all the rest. Unless that part was then under 4.5 atoms a nm², or under 7.5 times the usual growth, whole runs followed with the dose 10 and 100 times as long, and one that swings gives its mean. A rise from one length to the next is steep if each usual dose's length adds over 0.15 atoms a nm², and over a quarter of the usual growth. Growth doesn't count as self-limited where that part passes 45 atoms a nm² (80 for the precursor on a metal, with a co-reactant of Si or B, or with one of Al or Zn where the precursor alone deposits under 0.15) with or after a steep rise, even if it then levels off. Where the hundredfold dose gave under 45, but over 13.5 and over 22.5 times the usual growth, a dose 1,000 times as long was run too, which counts only if its own rise is steep. All those runs start from the clean face, which a longer dose can poison sooner, so a rise can be missed. The amounts are given up to 400 °C, and not for the further runs. All four functionals put every checked deposition from a halide, a carbonyl or RuO4 too far uphill, by about half of its enthalpy's mean size, so a lack of growth, or etching, may be false even where they agree.", "doubt": "In the model all sites are alike, and each fragment and top has the best place that was found, so on this face every site can act as the step's edge, and the terraces have no paths of their own. As the precursor lands, a ligand already lets go of much of its hold on the metal, so its binding includes that, and its first barriers aren't those of the whole molecule. Whether a search finds such a form is partly chance, and can make similar precursors' binding differ by over 2 eV. The precursor's carbon has no sink in the model's main runs, so any that stays shuts the face, and limits the growth by assumption. A lack of deposition by the precursor alone, or a window's upper end, is therefore no sign that it's stable. In the other limit, if its carbon can also become graphite with no barrier, which may be too easy, the precursor alone first goes on depositing at 400 °C in rev-vdW-DF2. Only bare C atoms and chains become graphite, so any other fragments can jam the face, and delay that by over 100 K. At 375 to 400 °C in rev-vdW-DF2; 475 °C in r²SCAN+rVV10; 400 and 450 °C in optB88-vdW; 300 °C in RPBE the cycles don't settle, but swing, and their mean is given. Such swings need the model's uniform layer, and may not be real. Whether rev-vdW-DF2 has a window rests on which adsorbates are assumed to crowd each other.", "rev-vdW-DF2": {"outcomes": {"50 to 375 °C": "no growth of Ir, with solid C favoured", "400 to 425 °C": "self-limited growth, with solid C favoured", "450 to 650 °C": "self-limited growth"}, "°C": [100, 150, 200, 250, 300, 350, 400], "Ir in a cycle": [0, 0, 0, 0, 0, 0, 0.22], "Ir from the precursor alone, with no sink for its carbon": [0, 0, 0, 0, 0, 0, 0], "Ir from the precursor alone, if its residues can form solids, and its carbon graphite, with no barrier": [0, 0, 0, 0, 0, 0, 1.9], "where_the_layer_swings_from_cycle_to_cycle_so_that_the_last_ones'_mean_is_given": "375 to 425 °C", "C left in broken ligands by its first dose": [26, 26, 26, 25, 22, 20, 20], "at_375_°C_where_the_cycles_give_no_growth": {"left_on_each_nm2": {"CHCHC*": 2.5, "CHCCCHCHC*": 1.8, "C2*": 0.15, "CCHCHC*": 0.054}}}, "r²SCAN+rVV10": {"outcomes": {"50 to 425 °C": "no growth of Ir, with solid C favoured", "450 °C": "self-limited growth, with solid C favoured", "475 to 650 °C": "self-limited growth"}, "°C": [100, 150, 200, 250, 300, 350, 400], "Ir in a cycle": [0, 0, 0, 0, 0, 0, 0], "Ir from the precursor alone, with no sink for its carbon": [0, 0, 0, 0, 0, 0, 0], "Ir from the precursor alone, if its residues can form solids, and its carbon graphite, with no barrier": [0, 0, 0, 0, 0, 0, 1.9], "where_the_layer_swings_from_cycle_to_cycle_so_that_the_last_ones'_mean_is_given": "425 to 475 °C", "C left in broken ligands by its first dose": [17, 25, 24, 23, 23, 21, 20], "at_400_°C_where_the_cycles_give_no_growth": {"left_on_each_nm2": {"CHCHC*": 2.2, "CHCCCHCHC*": 2.2}}}, "optB88-vdW": {"outcomes": {"50 to 400 °C": "no growth of Ir, with solid C favoured", "425 °C": "self-limited growth, with solid C favoured", "450 to 650 °C": "self-limited growth"}, "°C": [100, 150, 200, 250, 300, 350, 400], "Ir in a cycle": [0, 0, 0, 0, 0, 0, 0.037], "Ir from the precursor alone, with no sink for its carbon": [0, 0, 0, 0, 0, 0, 0], "Ir from the precursor alone, if its residues can form solids, and its carbon graphite, with no barrier": [0, 0, 0, 0, 0, 0, 2.2], "where_the_layer_swings_from_cycle_to_cycle_so_that_the_last_ones'_mean_is_given": "400 to 450 °C", "C left in broken ligands by its first dose": [26, 26, 26, 26, 24, 20, 20], "at_400_°C_where_the_cycles_give_no_growth": {"left_on_each_nm2": {"CHCHC*": 2.2, "CHCCCHCHC*": 2.1, "CCH2CH2CCCH2CHC*": 0.076}}}, "RPBE": {"outcomes": {"50 to 250 °C": "no growth of Ir, with solid C favoured", "275 to 325 °C": "self-limited growth, with solid C favoured", "350 to 650 °C": "self-limited growth"}, "°C": [100, 150, 200, 250, 300, 350, 400], "Ir in a cycle": [0, 0, 0, 0, 0.46, 0.73, 0.64], "Ir from the precursor alone, with no sink for its carbon": [0, 0, 0, 0.0076, 0, 0, 0], "Ir from the precursor alone, if its residues can form solids, and its carbon graphite, with no barrier": [0, 0, 0, 0.0099, 1.4, 7.8, 41], "still_changing_in_the_last_cycle": "250 °C", "where_the_layer_swings_from_cycle_to_cycle_so_that_the_last_ones'_mean_is_given": "300 °C", "C left in broken ligands by its first dose": [8.6, 9.6, 11, 12, 12, 10, 8.2], "at_250_°C_where_the_cycles_give_no_growth": {"left_on_each_nm2": {"CHCHC*": 5.2, "O*": 2.3, "CHCCCHCHC*": 0.19, "CCHCHC*": 0.069}, "most_limiting_step": "None was confirmed. Making C* + O* → CO* ten times faster both ways raises the growth a few cycles later from 0.00031 to 0.00062, the most of 32 tried that pile up no residue, but that gain fades. Over the last 20 of 200 more cycles the mean growth is 5.8e-05 with that haste, and 3.9e-05 without. No other step was followed so long."}}, "rev-vdW-DF2, if every adsorbate crowds every other": {"50 to 325 °C": "no growth of Ir, with solid C favoured", "350 °C": "self-limited growth, with solid C favoured", "375 °C": "no growth of Ir, with solid C favoured", "400 to 475 °C": "self-limited growth", "500 to 600 °C": "no growth of Ir, with solid C favoured", "625 to 650 °C": "self-limited growth, with solid C favoured"}}, "one_simulated_cycle": {"about": "The mean of the last 29 of the 100 cycles, which swing, of rev-vdW-DF2's simulation at 400 °C, on each nm². Only the largest amounts are given.", "doses": [{"dose": "Ir(cod)Cp", "gases_given_off_less_taken_up": {"H2(g)": 0.97, "CO(g)": 0.34, "Ir(cod)Cp(g)": -0.22, "CpH(g)": 0.033}, "left_after_its_purge": {"CHCHC*": 2.5, "CHCCCHCHC*": 1.9, "CCHCHC*": 0.091, "CCHCHCC*": 0.067}}, {"dose": "HCOOH", "gases_given_off_less_taken_up": {"HCOOH(g)": -4800, "H2(g)": 2800, "CO2(g)": 2800, "CO(g)": 2000, "H2O(g)": 2000}, "left_after_its_purge": {"CHCHC*": 2.2, "CHCCCHCHC*": 1.6, "CO*": 0.3, "CCHCHC*": 0.07, "C2*": 0.061, "CCHCHCC*": 0.051}}]}, "simulated_window_up_to_400_°C": {"rev-vdW-DF2": "none", "r²SCAN+rVV10": "none", "optB88-vdW": "none", "RPBE": "350 to 400 °C", "agreement": "The functionals disagree on whether there is one.", "rev-vdW-DF2, if every adsorbate crowds every other": "400 °C", "what the precursor's own deposition leaves of each window if its carbon can also become graphite with no barrier": {"RPBE": "none"}, "self-limited growth, without the window's other conditions": {"rev-vdW-DF2": "400 °C", "r²SCAN+rVV10": "none", "optB88-vdW": "none", "RPBE": "275 to 400 °C"}}}